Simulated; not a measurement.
{"formula": "C11H14N2O", "space_group": "C2/c", "property": "band gap", "method": {"name": "HSE06, without phonons or spin–orbit coupling, but for the values that name the coupling", "program": "dft", "known_error": "In our tests on crystals of molecules or rare-gas atoms, HSE06's gap was 2 to 4.6 eV narrower than our G₀W₀'s and 3.8 narrower than one measured band gap, though 0.3 above one edge of absorption."}, "notes": ["Coordinates of k are in the reciprocal axes of the conventional cell."], "values": {"band_gap_eV": 5.12, "gap_type": "indirect, but nearly direct", "valence_top_at": "zone-boundary point k = (0.5, 0.5, 0)", "conduction_bottom_at": "zone-boundary point k = (1, 0, 0)", "least_direct_gap_eV": 5.13, "least_direct_gap_at": "zone-boundary point k = (1, 0, 0)", "band_gap_with_spin_orbit_eV": 5.12}, "structure": {"cell": {"a": 17.804, "b": 7.452, "c": 7.99, "beta": 109.87}, "sites": [["C", "4e", 0, 0.095, 0.25], ["C", "8f", 0.0395, 0.3999, 0.3283], ["C", "8f", 0.0425, 0.2123, 0.4088], ["C", "8f", 0.1242, 0.1406, 0.5203], ["C", "8f", 0.1581, 0.2495, 0.6929], ["C", "8f", 0.2411, 0.2101, 0.7896], ["H", "8f", 0.0032, 0.2089, 0.4897], ["H", "8f", 0.0437, 0.5084, 0.4226], ["H", "8f", 0.0897, 0.4142, 0.2796], ["H", "8f", 0.12, -0.0011, 0.5513], ["H", "8f", 0.1234, 0.2261, 0.7807], ["H", "8f", 0.1551, 0.3932, 0.6628], ["H", "8f", 0.1645, 0.15, 0.4433], ["O", "4e", 0, 0.9317, 0.25], ["N", "8f", 0.1919, 0.3178, 0.1364]], "relaxed_in": "r²SCAN+rVV10", "starting_structure": "a measured one from the Crystallography Open Database"}, "ground_state": {"method": "r²SCAN+rVV10", "program": "dft", "energy_above_hull_meV_per_atom": 181, "band_gap_eV": 3.82, "magnetic_order": "none"}, "notes_on_the_results": {"notes": ["Spin–orbit coupling doesn't change the gap in r²SCAN on this structure, and so is taken not to change HSE06's.", "The remaining notes are on the crystal's structure and ground state.", "Its volume ends 8% smaller than in the measured structure from which it began. The calculation leaves out thermal and zero-point expansion."]}, "run_times": {"this_property": ["HSE06 single point with band energies (56 atoms, 15 k-points, bands at 5 k-points): 26 s on 16 vCPUs (AMD EPYC).", "r²SCAN single point, 2 runs (56 atoms): 7 s (3×3×3 k-mesh) and 10 s (100 k-points) on 16 vCPUs (AMD EPYC).", "r²SCAN single point with band energies, 2 runs (56 atoms, 3×3×3 k-mesh): 17 s (bands at 28 k-points) and 18 s (bands at 64 k-points) on 16 vCPUs.", "r²SCAN+SOC single point with band energies (56 atoms, 3×3×3 k-mesh, with a search for the band edges over many further k-points): 18 s on 16 vCPUs (AMD EPYC).", "Together these used 26 vCPU-minutes.", "Of these, the runs added for a study of the band edges with spin–orbit coupling (methods run: r²SCAN, r²SCAN+SOC) used 19 vCPU-minutes.", "A calculation may also rest on runs that weren't added for it."]}}